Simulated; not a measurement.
{"formula": "Si", "space_group": "Fd-3m", "property": "a dopant's or impurity's charge states, levels and formation energy", "of": {"defect": "interstitial Al"}, "series": ["Guests between the atoms in Si (Fd-3m)", "Al between the atoms in different crystals"], "results": {"r²SCAN": {"method": {"name": "r²SCAN supercell at one k-point, searched from several starting structures in PBEsol, corrected for its size, and set against HSE06's band edges, with the energies of the states that are stable or nearly so from a larger supercell of 128 atoms at four k-points", "program": "VASP 6.6.1 for the supercells and the alignment of the band edges, and our DFT code for the host's permittivities, gap in HSE06 and competing phases, with our own scripts for the search, the relaxations and the size correction", "known_error": "As it's run here, against 10 measured levels of interstitials (all in Si or Ge), this method was 0.08 eV off on average, or 7% of the gap (18% at worst), where guessing mid-gap is 27% off. Any that it didn't find in the gap (2) count as at its edge. That passed our mark. The tests of the method as it's run here weren't blind: the calculation, and our rules for which values count, were refined after results on those cases had been seen, though nothing was fitted to them. Formation energies were checked only for 8 interstitial 3d metals in Si, and were 0.43 eV (16%) from measured ones on average, and mostly too low.", "formation_energies": "They are VASP's, all lowered by 0.02 eV, which is our DFT code's difference from it on single points at a charge of +1, each with its own elements. That is because VASP's PAW files here are lighter."}, "values": {"host_band_gap_in_HSE06_eV": 1.14, "stable_charges": [2, 1, 0], "further_charges_may_be_stable": true, "transition_levels": [{"charges": "+2/+1", "above_valence_band_eV": 0.24, "below_conduction_band_eV": 0.9}, {"charges": "+1/0", "rests_on": "a hydrogen-like model with r²SCAN's band mass", "above_valence_band_eV": 1.11, "below_conduction_band_eV": 0.03, "kind": "shallow donor"}], "formation_energy_with_fermi_level_at_valence_band_top_eV": {"+3": 2.32, "+2": 1.98, "+1": 2.22, "0": 3.33}, "formation_energy_with_fermi_level_in_mid_gap_eV": 2.79, "growth_for_these_energies": {"favours_the_defect": "most", "chemical_potentials_from_elements_at_0_K_eV": {"Al": 0.0}, "in_equilibrium_with": ["elemental Al"]}, "unpaired_electrons": {"+2": 1, "+1": 0}, "capture_of_a_carrier": {"check_of_the_relaxation_energy": {"method": "r²SCAN in VASP, on its own structures, corrected for each cell's size", "in_the_first_supercell_at_one_k_point_eV": 0.02, "in_128_atoms_with_four_k_points_eV": 0.01}, "charge_before": 2, "captures": "electron", "zero_phonon_line_eV": 0.9, "relaxation_energy_eV": 0.02, "mean_phonon_energy_meV": null, "huang_rhys_factor": null, "classical_barrier_to_nonradiative_capture_eV": null, "emission_peak_if_radiative_eV": 0.88, "emission_width_at_300_K_eV": 0.08}}, "bader_charges": {"method": "Bader's partition of r²SCAN's density in our DFT code, on VASP's structures and spins, in units of e. They are usually much smaller than formal charges.", "doubt": "For this defect, or for many in silicon, our DFT code warned of the partition, or left some electrons in basins without a nucleus. So all these charges may be far off.", "by_the_cell's_charge": {"+2": {"guest": 1.95, "nearest_neighbours": [{"element": "Si", "count": 10, "mean_charge": -0.29, "in_the_perfect_crystal": 0.0}]}, "+1": {"guest": 1.67, "nearest_neighbours": [{"element": "Si", "count": 10, "mean_charge": -0.24, "in_the_perfect_crystal": 0.0}]}}}, "second_code": {"method": "Our DFT code repeated the stable states in r²SCAN as single points on VASP's structures and spins, with its own PAW files and its own energies of the elements. It then searched each for a lower electronic state, with the spin free and the atoms held. The structures, the band edges, any change in a larger supercell and any hydrogen-like estimate are taken from the first calculation, so those aren't checked.", "levels_above_valence_band": {"(+2/+1)": {"VASP_eV": 0.24, "dft_eV": 0.23, "difference_as_percent_of_the_gap": -1.2}}, "formation_energy_from_the_elements_in_mid_gap": {"VASP_eV": 2.81, "dft_eV": 2.79, "difference_as_percent": -0.6}, "search_by_charge": {"+2": "It found no state more than 0.05 eV lower.", "+1": "It found no state more than 0.05 eV lower."}}, "g0w0": {"method": "Our DFT code ran G₀W₀ from r²SCAN, without spin–orbit coupling, on the host's own cell, with a k-mesh of 5×5×5, and on the defect's closed shells, with the supercell's 54 sites and one k-point. A closed shell's quasiparticle gives the level with the atoms held, and our own code corrects that for the cell's size, taking its charge as a point. VASP's energy of the relaxation that follows is added where an electron leaves, and subtracted where one arrives. A level that takes several electrons at once is the mean of its steps. These levels weren't converged in the cell's size or checked against measurements, and a d or f level can depend strongly on the functional from which G₀W₀ starts.", "host's_gap_eV": 1.29, "levels": {"(+2/+1)": {"r²SCAN's_level_as_percent_of_HSE06's_gap": 21, "G₀W₀'s_level_above_its_valence_band_eV": 0.35, "as_percent_of_its_gap": 27, "steps": [{"from_charge": 1, "to_charge": 2, "G₀W₀'s_level_with_the_atoms_held_eV": 0.27, "r²SCAN's_relaxation_energy_eV": 0.04, "change_in_a_larger_supercell_eV": 0.04}]}}}}, "HSE06": {"method": {"name": "HSE06 supercell at one k-point, with the atoms relaxed from where r²SCAN left them after a search in PBEsol, and corrected for its size, with r²SCAN's changes of energy in a larger supercell of 128 atoms at four k-points", "program": "Our DFT code, after the semilocal runs in VASP 6.6.1, with our own scripts for the search, the relaxations and the size correction", "known_error": "As it's run here, against 9 measured levels of interstitials (all in Si or Ge), this method was 0.13 eV off on average, or 12% of the gap (28% at worst), where guessing mid-gap is 26% off. Any that it didn't find in the gap (2) count as at its edge. That missed our pass mark, since it lacked over a fifth of the levels. It gave no value for 1 more. The tests of the method as it's run here weren't blind: the calculation, and our rules for which values count, were refined after results on those cases had been seen, though nothing was fitted to them."}, "values": {"host_band_gap_eV": 1.14, "stable_charges": [2, 1, 0], "further_charges_may_be_stable": true, "transition_levels": [{"charges": "+2/+1", "above_valence_band_eV": 0.2, "below_conduction_band_eV": 0.94}, {"charges": "+1/0", "rests_on": "a hydrogen-like model with r²SCAN's band mass", "above_valence_band_eV": 1.11, "below_conduction_band_eV": 0.03, "kind": "shallow donor"}], "capture_of_a_carrier": {"check_of_the_relaxation_energy": {"method": "r²SCAN in VASP, on its own structures, corrected for each cell's size", "in_the_first_supercell_at_one_k_point_eV": 0.02, "in_128_atoms_with_four_k_points_eV": 0.01}, "charge_before": 2, "captures": "electron", "zero_phonon_line_eV": 0.94, "relaxation_energy_eV": 0.03, "mean_phonon_energy_meV": null, "huang_rhys_factor": null, "classical_barrier_to_nonradiative_capture_eV": null, "emission_peak_if_radiative_eV": 0.91, "emission_width_at_300_K_eV": 0.09}}}, "DD-RSH-CAM": {"method": {"name": "DD-RSH-CAM supercell at one k-point, with the atoms relaxed from where r²SCAN left them after a search in PBEsol, and corrected for its size, with r²SCAN's changes of energy in a larger supercell of 128 atoms at four k-points", "program": "Our DFT code, after the semilocal runs in VASP 6.6.1, with our own scripts for the search, the relaxations and the size correction", "known_error": "As it's run here, against 9 measured levels of interstitials (all in Si or Ge), this method was 0.23 eV off on average, or 20% of the gap (54% at worst), and mostly too high, where guessing mid-gap is 26% off. Any that it didn't find in the gap (2) count as at its edge. That missed our pass mark, since it lacked over a fifth of the levels. It gave no value for 1 more. The tests of the method as it's run here weren't blind: the calculation, and our rules for which values count, were refined after results on those cases had been seen, though nothing was fitted to them."}, "values": {"host_band_gap_eV": 1.09, "stable_charges": [2, 1, 0], "further_charges_may_be_stable": true, "transition_levels": [{"charges": "+2/+1", "above_valence_band_eV": 0.13, "below_conduction_band_eV": 0.96}, {"charges": "+1/0", "rests_on": "a hydrogen-like model with r²SCAN's band mass", "above_valence_band_eV": 1.06, "below_conduction_band_eV": 0.03, "kind": "shallow donor"}]}}}, "agreement": "The functionals r²SCAN, HSE06 and DD-RSH-CAM agree that this defect can turn positive (a donor level), and that it is stable at a charge of +2, +1 and 0. A level counts here however deep it is, and needn't dope the crystal. Further charges may be stable in each. Of the levels that can be compared, (+2/+1) differs most: r²SCAN, HSE06 and DD-RSH-CAM put it 21%, 18% and 12% of the way up their gaps, and differ by 9% of the gap. These results aren't independent: the hybrids start from r²SCAN's structures and spins, or from each other's, and try no other charge, and r²SCAN takes HSE06's band edges.", "formation_energy_from_the_elements_in_mid_gap": {"about": "The guest comes from its element at 0 K, and any atom that it replaces returns to its own, so no compound limits their chemical potentials. The Fermi level is in the middle of HSE06's gap, and each method has its own lowest charge there. The elements have r²SCAN's structures and magnetic orders in each method, but for weak moments and moves worth under 0.05 eV, and any change that r²SCAN found in a larger supercell is added in each. Unless it's noted otherwise, the r²SCAN and rev-vdW-DF2 values are VASP's, shifted by our DFT code's difference from it on single points in r²SCAN. The HSE06 value comes from the same code and supercells as its levels, with no dispersion forces. The rev-vdW-DF2 value comes from single points in VASP on r²SCAN's structures and spins, at each charge within 0.5 eV of the lowest in r²SCAN. HSE06's and rev-vdW-DF2's formation energies haven't been checked against measurements.", "r²SCAN": {"program": "VASP, shifted towards our DFT code", "charge": 1, "energy_eV": 2.79}, "HSE06": {"program": "our DFT code", "charge": 1, "energy_eV": 2.86, "by_charge_with_fermi_level_at_valence_band_top_eV": {"+2": 2.08, "+1": 2.29}}, "rev-vdW-DF2": {"program": "VASP, shifted towards our DFT code", "charge": 1, "energy_eV": 2.59}, "agreement": {"on_the_sign": "they agree", "spread_eV": 0.27, "spread_as_percent_of_the_mean_size": 10}}, "explaining_quantities": {"about": "These are for the first supercell, and the charges that came out stable, except those whose energy is only an estimate. Each functional relaxes from the last one's structure, and stops once it's predicted to gain under 8 meV more (16 in r²SCAN, after its first step), so distances may be a few hundredths of an Å off its own minimum, or still the last one's. One k-point can split bonds that should be equal, by as much as 6% for a soft centre in a narrow gap, and so a splitting of that size doesn't show a real distortion. A guest's move off its site may be false too. Orbitals are Kohn–Sham ones at the supercell's one k-point, which misses the band edges, and count from that functional's own valence-band top with no correction for the cell's charge, so they aren't transition levels. The nearest atoms needn't all be bonded.", "host_band_edges_on_r²SCAN's_structure_with_the_mean_potentials_aligned": {"r²SCAN": {"valence_band_top_eV": 0.0, "conduction_band_bottom_eV": 0.79}, "HSE06": {"valence_band_top_eV": -0.26, "conduction_band_bottom_eV": 0.88}}, "host_static_permittivity_in_r²SCAN_principal_values": [11.7, 11.7, 11.7], "r²SCAN": {"moments_and_shares": "within VASP's atomic spheres", "by_charge": {"+2": {"nearest_atoms_Å": {"Si": [2.46, 2.46, 2.46, 2.47, 2.75, 2.76, 2.76, 2.77, 2.77, 2.77]}, "largest_move_of_a_host_atom_Å": 0.12, "the_cell's_moment_μB": 1, "moment_on_the_guest_μB": 0.14, "highest_filled_orbital": {"eV": 0.05, "percent_on_the_guest": 27}, "lowest_empty_orbital": {"eV": 0.37, "percent_on_the_guest": 27}}, "+1": {"no_atom_moved_in_this_functional": true, "nearest_atoms_Å": {"Si": [2.47, 2.48, 2.48, 2.49, 2.71, 2.74, 2.75, 2.76, 2.76, 2.78]}, "largest_move_of_a_host_atom_Å": 0.14, "the_cell's_moment_μB": 0, "highest_filled_orbital": {"eV": 0.31, "percent_on_the_guest": 26}, "lowest_empty_orbital": {"eV": 1.06, "percent_on_the_guest": 5}}}}, "HSE06": {"moments_and_shares": "Hirshfeld's and Voronoi's, in our DFT code", "by_charge": {"+2": {"nearest_atoms_Å": {"Si": [2.47, 2.48, 2.48, 2.48, 2.75, 2.76, 2.76, 2.77, 2.77, 2.78]}, "largest_move_of_a_host_atom_Å": 0.14, "the_cell's_moment_μB": 1, "moment_on_the_guest_μB": 0.17, "highest_filled_orbital": {"eV": 0.19, "percent_on_the_guest": 18}, "lowest_empty_orbital": {"eV": 0.72, "percent_on_the_guest": 17}}, "+1": {"no_atom_moved_in_this_functional": true, "nearest_atoms_Å": {"Si": [2.47, 2.48, 2.48, 2.49, 2.71, 2.74, 2.75, 2.76, 2.76, 2.78]}, "largest_move_of_a_host_atom_Å": 0.14, "the_cell's_moment_μB": 0, "highest_filled_orbital": {"eV": 0.42, "percent_on_the_guest": 17}, "lowest_empty_orbital": {"eV": 1.46, "percent_on_the_guest": 4}}}}, "DD-RSH-CAM": {"moments_and_shares": "Hirshfeld's and Voronoi's, in our DFT code", "by_charge": {"+2": {"nearest_atoms_Å": {"Si": [2.47, 2.48, 2.48, 2.48, 2.75, 2.76, 2.76, 2.77, 2.77, 2.77]}, "largest_move_of_a_host_atom_Å": 0.14, "the_cell's_moment_μB": 1, "moment_on_the_guest_μB": 0.16, "highest_filled_orbital": {"eV": 0.11, "percent_on_the_guest": 17}, "lowest_empty_orbital": {"eV": 0.67, "percent_on_the_guest": 17}}, "+1": {"no_atom_moved_in_this_functional": true, "nearest_atoms_Å": {"Si": [2.47, 2.48, 2.48, 2.49, 2.71, 2.74, 2.75, 2.76, 2.76, 2.78]}, "largest_move_of_a_host_atom_Å": 0.14, "the_cell's_moment_μB": 0, "highest_filled_orbital": {"eV": 0.32, "percent_on_the_guest": 16}, "lowest_empty_orbital": {"eV": 1.4, "percent_on_the_guest": 3}}}}}, "structure": {"host": {"relaxed_in": "r²SCAN", "relaxed_by": "our DFT code", "origin_choice": 2, "cell": {"a": 5.444}, "sites": [["Si", "8a", 0.125, 0.125, 0.125]], "starting_structure": "a measured one from the Crystallography Open Database"}, "defect_in_r²SCAN": {"supercell_vectors_Å": [[8.167, -8.167, 0.0], [8.167, 0.0, 8.167], [0.0, -8.167, 8.167]], "the_16_nearest_atoms_from_the_guest_by_charge_Å": {"+2": [["Si", -1.41, 1.4, 1.44], ["Si", 1.41, -1.42, 1.44], ["Si", -1.43, -1.44, -1.4], ["Si", 1.44, 1.43, -1.41], ["Si", 0.01, -0.01, -2.75], ["Si", 0.01, 2.76, 0.02], ["Si", -2.76, -0.01, 0.02], ["Si", 0.0, -2.77, 0.02], ["Si", 2.77, 0.0, 0.02], ["Si", 0.0, -0.01, 2.77], ["Si", -1.37, 1.37, -4.07], ["Si", 1.38, -1.38, -4.07], ["Si", -1.37, 4.09, -1.35], ["Si", -4.09, 1.36, -1.35], ["Si", 1.38, -4.1, -1.35], ["Si", 4.1, -1.38, -1.35]], "+1": [["Si", -1.42, 1.43, 1.43], ["Si", 1.44, -1.43, 1.43], ["Si", -1.43, -1.44, -1.44], ["Si", 1.44, 1.43, -1.43], ["Si", 0.01, 0.0, 2.71], ["Si", -2.74, 0.01, -0.02], ["Si", 0.02, -2.75, -0.02], ["Si", 0.0, 2.76, -0.02], ["Si", 2.76, -0.01, -0.02], ["Si", 0.01, 0.0, -2.78], ["Si", -1.36, -1.37, 4.07], ["Si", 1.37, 1.37, 4.07], ["Si", -4.08, -1.37, 1.35], ["Si", -1.36, -4.09, 1.35], ["Si", 1.38, 4.09, 1.35], ["Si", -4.09, 1.37, -1.39]]}}}, "notes": {"on all the methods": ["Charges from +3 to +1 were calculated, in a supercell of 54 atoms whose images lie 11.5 Å apart. There, at one mean-value k-point, away from Γ, VASP relaxed 25 defect structures with PBEsol, and then, with r²SCAN, the best at each charge that the defect held. A relaxation stops, often at its first step in the second functional, once it is predicted to gain under 4 meV more in the first or 8 meV in the second (16 after its first step), and that gain is counted. One that runs out of steps may have up to 50 meV left. The size correction (after Kumagai and Oba) uses a static permittivity of 11.7. Of the structures in PBEsol, 20 began from random places, at charges of +3, +2 and +1, and two of these came to no usable end. Where PBEsol left other forms near the best there, the lowest few were relaxed in r²SCAN too. That stage found no clearly lower state that is counted.", "No run was made at a charge of 0, so a deeper state there isn't ruled out. No run was made at a negative charge, since the search stops where PBEsol shows no level of the defect's own for more electrons, so such a state isn't ruled out. That near the valence-band top, and at so high a charge, (+2/+1) may not lie in the gap at all, given the error of the correction for the cell's size.", "Only its likeliest places and some random ones were calculated, so a lower one may have been missed.", "A guest that takes a host atom's site, and leaves that atom between the others, can count as this defect too, but the search often misses such forms. The values aren't compared with those of the two as separate defects, which may cost less.", "Only the nearest neighbours are listed, so longer bonds may be left out.", "Every value leaves out spin–orbit coupling, which in r²SCAN narrows the host's gap by 0.02 eV (2%).", "The host was relaxed with its symmetry kept. On a coarser k-mesh that both codes took, VASP's gap with the supercell's PAW files differs from our DFT code's in HSE06 by +0.010 eV (+0.9%), and in DD-RSH-CAM by +0.034 eV (+3.1%).", "DD-RSH-CAM's share of exact exchange comes from the electronic permittivity in r²SCAN, and wasn't made self-consistent. Fitted to the screening in the random-phase approximation on r²SCAN's bands, its inverse range is 1.23 Å⁻¹.", "The search can still miss a lower structure. In 91 settled defects of a random sample, twelve further random starting structures at each charge that they held lowered the least energy at some Fermi level by over 0.1 eV in 11, in r²SCAN's first supercell. The median of those falls was 0.4 eV (17% of the gap), and the largest 1.9 eV. Counting unstable charges too, 27 of 424 states fell by over 0.1 eV. This record's values include no such further random structures.", "To scale any error here, 0.1 eV is 8.8% of this crystal's gap in HSE06. The tests and other runs of ours that the methods' notes cite mostly used earlier builds of the programs."], "on r²SCAN": ["Aligned by the mean electrostatic potential, HSE06's valence-band top lies 0.26 eV below r²SCAN's, and its conduction-band bottom 0.09 eV above r²SCAN's, whose gap is 0.79 eV with the supercell's settings. Unless it is said below, a deep level stays put while those edges move, so its depth changes by that edge's shift.", "With r²SCAN, VASP also relaxed the states that are stable or nearly so in a larger supercell, of 128 atoms whose images lie 15.4 Å apart, and corrected them likewise. That changed their energies by −0.02 eV at +2 and +0.02 eV at +1. In that cell they and the perfect crystal were last relaxed with four k-points in place of one, which by itself changed their energies by up to 0.01 eV. The results include those changes, while the structures and the relaxation that follows a capture are the first cell's. Any other charge takes the change of the nearest one that was repeated. Counting from the valence-band top, the first cell alone gave (+2/+1) at 0.20 eV; (+1/0) shallow, about 0.027 eV from the conduction-band bottom by a hydrogen-like model.", "The level (+1/0) is shallow: no supercell had that charge, and a hydrogen-like model with a calculated band mass of 0.28 free-electron masses binds it by roughly 0.027 eV.", "At a charge of +2, with one unpaired electron and 36% of the atoms' spin on one Al, it has 10 Si at 2.46 to 2.77 Å. At a charge of +1, it has 10 Si at 2.47 to 2.78 Å.", "At a charge of +2 the defect can capture an electron from the conduction-band bottom, which frees 0.90 eV. The atoms then move, by 0.6 amu^½ Å in mass-weighted distance, and give 0.02 eV to phonons, so the emission peaks at 0.88 eV. They relax too little within the cell for the phonons' energy to be told from noise, but by a classical estimate the band is 0.08 eV wide at half its height at 300 K. As it came, that energy is 43 meV, for a Huang–Rhys factor of 0.5, which is only for information. The two states' parabolas cross 9.7 eV up, which is the classical barrier to capture without light. Any error in HSE06's gap passes into these energies. With so little relaxation the barrier can't be told from noise either. In our tests of an earlier version of this method in GaN, emission peaks were 0.15 to 0.9 eV too low, or 4 to 26% of its gap.", "At a charge of +3, where it isn't stable, the last carriers may be the band's own, which only so small a cell holds near the defect. The size correction reaches 1.9 eV in the first supercell, so the energy at a charge of +3 is less sure. The level (+2/+1) lies inside r²SCAN's own valence band, and would leave the gap if it moved with that edge to HSE06's.", "The chemical potentials rest on energies at 0 K in r²SCAN, by our DFT code, of the elements, the host and any competing phases, each relaxed within its symmetry and searched for lower magnetic states in small cells. Those phases were picked from lists of known and predicted crystals by earlier calculations and learned potentials' estimates, so one may have been missed. Unmeasured cells that seem to be only the host with a little of the guest weren't counted."], "on HSE06": ["Our DFT code then relaxed the perfect cell and three of the defect's structures in HSE06, on the same lattice. The perfect cell's atoms hardly moved. The valence-band top is the perfect cell's highest level, moved by HSE06's step from its k-point to the true top, and the gap of 1.1 eV is HSE06's by our DFT code.", "At each structure's end our DFT code searched for a lower electronic state, with the net spin free. The atoms were held in that search, so it can miss a state that is lower only once they have moved. For the states that count it found none more than 0.03 eV lower.", "With r²SCAN, VASP also relaxed the states that are stable or nearly so in a larger supercell, of 128 atoms whose images lie 15.4 Å apart, and corrected them likewise. That changed their energies by −0.02 eV at +2 and +0.02 eV at +1. In that cell they and the perfect crystal were last relaxed with four k-points in place of one, which by itself changed their energies by up to 0.01 eV. HSE06 wasn't run in that cell, and its energies at those charges are given the same changes. Any other charge takes the change of the nearest one that was repeated.", "As the Fermi level rises through the gap, the defect's charge goes from +2 to +1, then 0. (+2/+1) lies 0.20 eV above the valence-band top and 0.94 eV below the conduction-band bottom. (+1/0) is shallow: no supercell had that charge, and a hydrogen-like model with a calculated band mass of 0.28 free-electron masses binds it by roughly 0.027 eV. No negative state was found to be stable in the gap.", "Counting from the valence-band top, the study from r²SCAN's energies, in the same gap, has (+2/+1) at 0.24 eV; (+1/0) shallow, about 0.027 eV from the conduction-band bottom by a hydrogen-like model.", "At a charge of +2, with one unpaired electron, it has 10 Si at 2.47 to 2.78 Å. At a charge of +1, it has 10 Si at 2.47 to 2.78 Å.", "The defect's own relaxation in HSE06 gained 0.01 eV at +3, 0.01 eV at +2 and 0.00 eV at +1.", "At a charge of +2 the defect can capture an electron from the conduction-band bottom, which frees 0.94 eV. The atoms then move, by 0.6 amu^½ Å in mass-weighted distance, and give 0.03 eV to phonons, so the emission peaks at 0.91 eV. They relax too little within the cell for the phonons' energy to be told from noise, but by a classical estimate the band is 0.09 eV wide at half its height at 300 K. As it came, that energy is 44 meV, for a Huang–Rhys factor of 0.6, which is only for information. The two states' parabolas cross 7.7 eV up, which is the classical barrier to capture without light. Any error in HSE06's gap passes into these energies. With so little relaxation the barrier can't be told from noise either. This hybrid's light, as it's calculated here, wasn't checked against measurement.", "A shallow level's depth isn't the hybrid's own, since the model takes the mass and permittivity that the study in r²SCAN used."], "on DD-RSH-CAM": ["Our DFT code then relaxed the perfect cell and three of the defect's structures in DD-RSH-CAM, on the same lattice. The perfect cell's atoms hardly moved. The valence-band top is the perfect cell's highest level, moved by DD-RSH-CAM's step from its k-point to the true top, and the gap of 1.1 eV is DD-RSH-CAM's by our DFT code. DD-RSH-CAM's share of exact exchange falls from 100% at short range to 8% at long range, which is the inverse of the crystal's electronic permittivity, and is half way between at 0.4 Å.", "At each structure's end our DFT code searched for a lower electronic state, with the net spin free. The atoms were held in that search, so it can miss a state that is lower only once they have moved. For the states that count it found none more than 0.03 eV lower.", "With r²SCAN, VASP also relaxed the states that are stable or nearly so in a larger supercell, of 128 atoms whose images lie 15.4 Å apart, and corrected them likewise. That changed their energies by −0.02 eV at +2 and +0.02 eV at +1. In that cell they and the perfect crystal were last relaxed with four k-points in place of one, which by itself changed their energies by up to 0.01 eV. DD-RSH-CAM wasn't run in that cell, and its energies at those charges are given the same changes. Any other charge takes the change of the nearest one that was repeated.", "As the Fermi level rises through the gap, the defect's charge goes from +2 to +1, then 0. (+2/+1) lies 0.13 eV above the valence-band top and 0.96 eV below the conduction-band bottom. (+1/0) is shallow: no supercell had that charge, and a hydrogen-like model with a calculated band mass of 0.28 free-electron masses binds it by roughly 0.027 eV. No negative state was found to be stable in the gap.", "Counting from the valence-band top, the study from r²SCAN's energies, in HSE06's gap of 1.1 eV, has (+2/+1) at 0.24 eV; (+1/0) shallow, about 0.027 eV from the conduction-band bottom by a hydrogen-like model. That puts (+2/+1) 0.90 eV below HSE06's conduction-band bottom.", "At a charge of +2, with one unpaired electron, it has 10 Si at 2.47 to 2.77 Å. At a charge of +1, it has 10 Si at 2.47 to 2.78 Å.", "The defect's own relaxation in DD-RSH-CAM gained 0.01 eV at +3, 0.01 eV at +2 and 0.00 eV at +1.", "A shallow level's depth isn't the hybrid's own, since the model takes the mass and permittivity that the study in r²SCAN used."]}, "run_times": ["HSE06 single point, with a search for lower states, in our DFT code (54 atoms): 59 s on 8 vCPUs (AMD EPYC).", "HSE06 relaxation, with a search for lower states, in our DFT code, 4 runs (54 to 55 atoms): 28 to 146 s each on 8 vCPUs (AMD EPYC).", "HSE06 band edges of the host in our DFT code (2 atoms): 4 s on 16 vCPUs (AMD EPYC).", "DD-RSH-CAM single point, with a search for lower states, in our DFT code (54 atoms): 73 s on 8 vCPUs (AMD EPYC).", "DD-RSH-CAM relaxation, with a search for lower states, in our DFT code, 4 runs (54 to 55 atoms): 30 to 120 s each on 8 vCPUs (AMD EPYC).", "DD-RSH-CAM band edges of the host in our DFT code (2 atoms): 5 s on 16 vCPUs (AMD EPYC).", "HSE06 single point, with a search for lower states, in our DFT code (55 atoms): 13 s on one H100.", "HSE06 single point of a reference in our DFT code (1 atoms): 11 s on 8 vCPUs (AMD EPYC).", "r²SCAN single point, with a search for lower states, in our DFT code, 3 runs (54 to 55 atoms): 20 to 95 s each on 8 vCPUs (AMD EPYC, Intel Xeon).", "r²SCAN single point of a reference in our DFT code (1 atoms): 3 s on 8 vCPUs (AMD EPYC).", "G₀W₀ of the host in our DFT code (2 atoms): 4 s on 32 vCPUs (AMD EPYC).", "G₀W₀ of a doped supercell in our DFT code (55 atoms): 89 s on 16 vCPUs (Intel Xeon)."]}